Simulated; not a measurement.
{"formula": "Sr3V2H2O5", "space_group": "Immm", "property": "surface energy and band edges", "of": {"face": "(1 0 3)", "termination": "half a plane of O, with Sr at 0.19 Å beneath it as cut"}, "method": {"name": "r²SCAN on a slab, with HSE06 for the band edges that are marked so", "program": "dft", "known_error": "Magnets with a gap are untested, and on ten faces of other crystals ionisation energies were on average 0.8 eV too low in r²SCAN and 0.4 eV off in HSE06, and up to 1.7 and 1.1 too low."}, "notes": ["The slab was started in the crystal's magnetic order, and no other was tried at the face.", "The band edges are the crystal's own, and leave out the face's states in the gap.", "The moments are sizes, for each element's outermost atoms, however deep those lie. Each is within a sphere whose radius is about 0.4 of its atom's shortest bond, so a change in that bond at the face changes the value by that alone.", "The cut leaves half of one plane on each side, and a face that ends in a whole plane can have very different values.", "The cut breaks 21.9 Sr–O (2.62 to 2.68 Å), 8.8 Sr–H (2.69 Å), 4.4 V–H (1.83 Å) and 2.2 V–O (1.99 Å) bonds per nm², for the two new faces together.", "The slab's atoms weren't shaken in DFT, so any distortion that orders the orbitals at the face may have been missed. In our tests with a U on six faces whose ions have a choice of orbitals, shaking lowered two surface energies, by 12 and 23%.", "The slab is bare and stoichiometric. A learned potential (PET-OMat) chose its cut and starting positions, from which r²SCAN relaxed it, with its middle held. A reconstruction may have been missed.", "The remaining notes are on the crystal's structure and ground state.", "r²SCAN can choose the wrong magnetic order, or give one to a crystal that really has none."], "caution": "The crystal's structure or ground state is in some doubt; see the notes after the results.", "structure": {"cell": {"a": 3.66, "b": 3.908, "c": 20.593}, "sites": [["Sr", "2a", 0, 0, 0], ["Sr", "4i", 0, 0, 0.1861], ["V", "4i", 0, 0, 0.4035], ["O", "2c", 0.5, 0.5, 0], ["O", "4i", 0, 0, 0.3071], ["O", "4j", 0.5, 0, 0.0951], ["H", "4j", 0.5, 0, 0.4037]], "relaxed_in": "r²SCAN", "starting_structure": "a calculated one from the Materials Cloud three-dimensional crystals database, as copied in the data set Massive Atomic Diversity", "slab": {"atoms": 144, "thickness_A": 19.4, "surface_cell": {"a": 7.82, "b": 11.83, "gamma": 80.5}}}, "values": {"surface_energy_J_per_m2": 1.42, "ionisation_energy_eV": 3.15, "electron_affinity_eV": 2.44, "ionisation_energy_hse06_eV": 4.18, "electron_affinity_hse06_eV": 1.57, "gap_at_face_eV": 0.48, "filled_surface_states_above_valence_top_eV": 0.24, "tensile_surface_stress_averaged_over_directions_N_per_m": 0.9, "outer_atoms_move_out_from_slab_middle_A": {"O": -0.29}, "moment_within_spheres_of_topmost_atoms_μB": {"V": {"least": 1, "greatest": 1.48}}, "their_moment_within_spheres_in_the_crystal_μB": {"V": 1.27}}, "ground_state": {"method": "r²SCAN", "program": "dft", "energy_above_hull_meV_per_atom": 0, "magnetic_order": "antiferromagnetic"}, "notes_on_the_results": {"notes": ["Another cut of this face gives 1.28 J/m², as the mean of its two sides.", "The remaining notes are on the crystal's structure and ground state.", "Without a U, the gap in r²SCAN of a compound with moments on an open d shell can be several times too narrow."]}, "run_times": {"this_property": ["The learned potential PET-OMat, first guess at the structure, which DFT may not use (24 atoms): 10 s on 4 vCPUs (AMD EPYC).", "The learned potential PET-OMat, screening and relaxations of candidate slabs, 4 runs: from 58 s (at most 96 atoms, 1 face) to 6.8 min (at most 96 atoms, 10 faces) on 16 vCPUs, summing to 13 min.", "r²SCAN relaxation in a fixed cell, 10 runs (spin-polarised, cell with vacuum): from 12 s (24 atoms, 25 k-points, 3 steps) to 7.6 min (144 atoms, 6 k-points, 7 steps) on 16 vCPUs (AMD EPYC), summing to 36 min.", "r²SCAN single point, 21 runs (spin-polarised): from 12 s (24 atoms, 36 k-points, cell with vacuum) to 21 min (120 atoms, 42 k-points, cell with vacuum) on 16 vCPUs (AMD EPYC), summing to 70 min.", "r²SCAN single point (24 atoms, 9 k-points, spin-polarised, cell with vacuum): 21 s on 4 vCPUs (AMD EPYC).", "r²SCAN single point with band energies, 6 runs (spin-polarised): from 11 s (24 atoms, 80 k-points, bands at 1 k-point) to 14 min (144 atoms, 12 k-points, bands at 17 k-points, cell with vacuum) on 16 vCPUs (AMD EPYC), summing to 38 min.", "r²SCAN single point with band energies (24 atoms, 32 k-points, bands at 1 k-point, spin-polarised): 13 s on 4 vCPUs (AMD EPYC).", "HSE06 single point with band energies (24 atoms, 32 k-points, bands at 3 k-points, spin-polarised): 54 s on 16 vCPUs (AMD EPYC).", "HSE06 single point, 5 runs (spin-polarised, cell with vacuum): from 61 s (24 atoms, 9 k-points) to 19 min (96 atoms, 6 k-points) on 16 vCPUs (AMD EPYC), summing to 57 min.", "Together these used 57 vCPU-hours.", "These runs were for 5 cuts of its faces together."]}}